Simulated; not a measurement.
{"formula": "Ca5As3", "space_group": "P6_3/mcm", "property": "surface energy and work function", "of": {"face": "(1 0 -1 0)", "terminations": ["CaAs, with Ca at 1.86 Å beneath it as cut", "Ca, with Ca at 0.58 Å and As at 0.99 Å beneath it as cut"]}, "method": {"name": "r²SCAN+rVV10 on a slab", "program": "dft", "known_error": "In our r²SCAN tests on four faces of Fe and Ni, work functions were 0.25 to 1.0 eV too low, and Fe's mean surface energy matched measurement; other magnets' are untested."}, "notes": ["The slab was started in the crystal's magnetic order, and no other was tried at the face.", "The surface stress is rough: in our test on one face of a metal, it went from 0.8 to 1.9 N/m with the mesh and the thickness.", "The cut breaks 14.1 Ca–As (2.90 to 3.11 Å) bonds per nm², for the two new faces together.", "The slab's two sides differ, so its energy and stress are their means, and any pair of numbers is in the order of the terminations.", "The slab is bare and stoichiometric. A learned potential (PET-OMat) chose its cut and starting positions, from which r²SCAN+rVV10 relaxed it, with its middle held. A reconstruction may have been missed, and no other thickness was tried."], "caution": "The crystal's structure or ground state is in some doubt; see the notes after the results.", "structure": {"cell": {"a": 8.458, "c": 6.722}, "sites": [["Ca", "4d", "1/3", "2/3", 0], ["Ca", "6g", 0.2538, 0, 0.25], ["As", "6g", 0.6106, 0, 0.25]], "relaxed_in": "r²SCAN+rVV10", "starting_structure": "a calculated one from the Materials Project", "slab": {"atoms": 32, "thickness_A": 14.7, "surface_cell": {"a": 6.72, "b": 8.46, "gamma": 90.0}}}, "values": {"mean_surface_energy_J_per_m2": 0.94, "work_function_eV": [2.58, 2.7], "mean_tensile_surface_stress_averaged_over_directions_N_per_m": 0.8, "outer_atoms_move_out_from_slab_middle_A": [{"As": -0.04, "Ca": 0.22}, {"Ca": -0.05}]}, "ground_state": {"method": "r²SCAN+rVV10", "program": "dft", "energy_above_hull_meV_per_atom": 0, "magnetic_order": "ferromagnetic", "kind_of_order_is_decided_in_this_method": false}, "notes_on_the_results": {"notes": ["The remaining notes are on the crystal's structure and ground state.", "The magnetic order is undecided, since a rougher run with opposed spins, which are slight within the atomic spheres, ended near or below parallel spins and wasn't followed up. DFT often gives a metal weak moments that the real one lacks, so this one's may not be real."]}, "run_times": {"this_property": ["The learned potential PET-OMat, first guess at the structure, which DFT may not use (16 atoms): 14 s on 4 vCPUs (AMD EPYC).", "The learned potential PET-OMat, screening and relaxations of candidate slabs, 3 runs (at most 96 atoms): from 1.8 min (1 face) to 5.7 min (12 faces) on 16 vCPUs (AMD EPYC), summing to 9.7 min.", "r²SCAN+rVV10 relaxation in a fixed cell, 6 runs (spin-polarised, cell with vacuum): from 65 s (32 atoms, 25 k-points, 6 steps) to 12 min (48 atoms, 20 k-points, 6 steps) on 16 vCPUs, summing to 25 min.", "r²SCAN+rVV10 single point, 8 runs (spin-polarised): from 44 s (16 atoms, 490 k-points) to 3.6 min (48 atoms, 35 k-points, cell with vacuum) on 16 vCPUs, summing to 18 min.", "r²SCAN+rVV10 single point with band energies (32 atoms, 49 k-points, bands at 7 k-points, spin-polarised, cell with vacuum): 3.5 min on 16 vCPUs (Intel Xeon).", "Together these used 15 vCPU-hours.", "These runs were for 5 cuts of its faces together."]}}